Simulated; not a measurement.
{"film": "amorphous InGaZnO₄ (cooled at 3 K/ps)", "defect": "an oxygen vacancy", "method": "Plane-wave PAW DFT in VASP 6.6.1, with the potentials In_d, Ga_d_GW, Zn, O and H, at 450 eV, in a periodic amorphous cell of about 72 metal atoms, made self-consistent at the one k-point (¼, ¼, ¼). Each run begins with a rough one in PBEsol, which in a charged cell gives a BRMIX warning, as it starts from neutral atoms. Every run is a single point at a structure that r²SCAN relaxed in our DFT code, in a cell that a learned potential had quenched. A defect's structure is a minimum from a search about one site. It needn't be the lowest there, nor its charge the stable one. The cell has one defect for about 100 O, and a uniform background cancels any charge. Its O are matched to the perfect film's by the least movement, which also names any vacant site, and a distance from the defect is from the nearest of that site and its H. r²SCAN and LAK are meta-GGAs, and HSE06 is a screened hybrid. A quadrupole coupling, as NMR sees it, is C_Q = eQV_zz/h, where V_zz is the largest principal value in size of the electric field gradient at the nucleus, with the atoms at rest and no spin. η is that tensor's asymmetry, from 0 to 1, and near 1 the sign of C_Q means little. Q is 2.85783 for ²H, −25.58 for ¹⁷O, 772 for ¹¹⁵In, 107 for ⁷¹Ga and 122 for ⁶⁷Zn, in mb (Pyykkö, Mol. Phys. 116, 1328, 2018), the last good to 8%. The cores are frozen, so their polarisation is left out. The atoms described are any H, any hydroxyl's O, the nearest metal to any H on metal and, where electrons are trapped, the nearby metal or pair of metals whose spheres gain most s electrons in r²SCAN. Beside an H, those must also match the metals that hold the electrons in our DFT code. If that leaves no O or no metal, the most changed one is added, which is that within 4 Å whose 1s level the defect moves most, up or down. In, Ga and Zn count as bonded to O within 2.65, 2.35 and 2.5 Å, and to H within 2.45, 2.2 and 2.25, and H to O within 1.3.", "film's_making": "The film is modelled by 8 cubic, periodic and stoichiometric cells of 168 atoms, with no surface and no hydrogen of their own. A learned potential cooled each from a melt, at 3 K/ps from 1,900 to 700 K, at no pressure. r²SCAN relaxed the cells to zero pressure, though a cube keeps a shear stress of about 1 GPa, and aged them: it put a vacancy (neutral, and +2) or a proton at each O, or a hydride beside each metal atom, relaxed, undid that and relaxed again, and kept any form that was over 0.04 eV lower with no O–O or metal–metal bond. A wider search can still find lower ones. A sputtered or ALD film isn't made so, and its structure may differ.", "known_errors": "Against PySCF's r²SCAN with all electrons in 11 small molecules, the gradients at In, Ga and Zn were on average 10 to 12% too small with the usual potentials, and 2 to 4% with semicore ones, which free the next s and p shells. With either they were about 4% too small at O, and 3% too large at H. In four cells of amorphous InGaZnO₄, semicore potentials raised In's by 10%, Ga's by 9% and Zn's by 4%. No value here is corrected for that. In five defects' cells with the usual potentials, a cutoff of 600 eV or four k-points moved an element's in r²SCAN by under 1% on average. No larger cell was tried, and no second code has repeated a film.", "lab_check": "Against seven measured couplings of Zn, Ga and O in crystalline oxides and hydroxides, r²SCAN's median miss was 20%, which misses our bar of 15%, LAK's 20% and HSE06's 18%. r²SCAN's were 20 to 26% too small at three Ga, 43% at the one Zn, and up to 17% too large at three O. With semicore potentials, which we tried afterwards, its median miss was 18%. We found none at In or H, or in a film.", "series": "Quadrupole couplings: oxygen vacancies in amorphous InGaZnO₄ (cooled at 3 K/ps)", "cell": {"name": "cell 2, site 106", "atoms_with_no_defect": "In24 Ga24 Zn24 O96", "side_Å": 12.95, "film's_density_g/cm³": 5.88}, "charge": "0", "metals_about_the_vacant_site_in_the_perfect_film": "GaZn2", "atoms_within_4_Å_of_the_defect_or_described_below,_by_their_numbers_in_this_cell,_xyz_in_Å": "the vacant site: 0.00 0.00 0.00; Zn 65: 0.84 -1.06 0.63; Ga 29: 0.16 1.51 0.73; Zn 66: -0.46 0.53 -1.79; O 103: 0.31 -2.54 -0.59; O 123: -2.19 0.97 -1.17; O 126: 2.78 -0.82 0.39; O 143: 1.04 1.39 2.43; O 84: 1.20 1.12 -2.52; O 119: 0.19 -1.82 2.55; O 138: -1.20 2.63 1.40; Zn 48: -1.55 -2.71 -0.75; O 129: 0.87 3.10 -0.16; O 124: -2.43 -2.10 1.09; Zn 68: 0.33 -0.11 3.45; In 13: -3.45 -0.50 -0.05; In 17: 3.33 -0.07 -1.48; O 72: -1.36 -0.61 -3.39; Ga 41: 1.40 -3.08 -1.96; Ga 36: -1.48 -2.59 2.65", "about_this_form": ["The perfect film here is a lower form of the cell, to which the search for this defect led."], "nuclei": [{"nucleus": "¹⁷O of atom 123", "is": "the most changed O within 4 Å", "neighbours_(and_how_many_O_each_metal_has)": "Ga at 1.82 Å (4 O), Zn at 1.89 Å (3 O), In at 2.23 Å (6 O)", "from_the_defect_Å": 2.67, "in_the_perfect_film": "Ga at 1.80 Å (4 O), Zn at 1.93 Å (4 O), In at 2.21 Å (6 O)", "moved_from_there_Å": 0.11, "in_the_perfect_film_in_r²SCAN": {"C_Q_MHz": 4.26, "η": 0.49}, "C_Q_MHz": {"r²SCAN": 5.06, "LAK": 4.79, "HSE06": 5.22}, "η": {"r²SCAN": 0.54, "LAK": 0.52, "HSE06": 0.52}}, {"nucleus": "⁷¹Ga of atom 29", "is": "a metal with a share of the trapped electrons", "neighbours": "O at 1.88, 1.93 and 1.96 Å; nearest metal Zn at 2.66 Å", "from_the_defect_Å": 1.68, "in_the_perfect_film": "O at 1.82, 1.84, 1.88 and 1.90 Å; nearest metal Zn at 2.94 Å", "moved_from_there_Å": 0.15, "s_electrons_gained_in_r²SCAN": 0.1, "in_the_perfect_film_in_r²SCAN": {"C_Q_MHz": -20.0, "η": 0.47}, "C_Q_MHz": {"r²SCAN": -21.8, "LAK": -23.1, "HSE06": -23.3}, "η": {"r²SCAN": 0.52, "LAK": 0.47, "HSE06": 0.47}}, {"nucleus": "⁶⁷Zn of atom 65", "is": "a metal with a share of the trapped electrons", "neighbours": "O at 1.97, 1.99 and 2.17 Å; nearest metal Ga at 2.66 Å", "from_the_defect_Å": 1.49, "in_the_perfect_film": "O at 1.96, 1.98, 2.05, 2.10 and 2.28 Å; nearest metal Ga at 2.95 Å", "moved_from_there_Å": 0.48, "s_electrons_gained_in_r²SCAN": 0.05, "in_the_perfect_film_in_r²SCAN": {"C_Q_MHz": 16.0, "η": 0.26}, "C_Q_MHz": {"r²SCAN": 13.6, "LAK": 13.8, "HSE06": 13.9}, "η": {"r²SCAN": 0.48, "LAK": 0.42, "HSE06": 0.42}}], "other_atoms_within_4_Å": {"columns": "the atom (and its neighbours), its distance from the defect in Å, C_Q in MHz in the perfect film in r²SCAN, the same here in r²SCAN, LAK and HSE06, and η here in r²SCAN", "rows": ["Zn 66 (3 O, was 4 O) 1.93 29.4 -38.6 -38.9 -40.4 0.66", "O 103 (GaZn2, was InGaZn2) 2.63 -2.31 3.64 3.37 3.81 0.76", "O 126 (InGaZn) 2.93 4.78 5.45 5.06 5.62 0.40", "O 143 (Ga2Zn) 2.99 4.88 4.76 4.37 4.88 0.50", "O 84 (InZn2) 3.01 2.93 -2.88 -2.70 -2.95 0.71", "O 119 (InGaZn2) 3.14 -2.89 -3.16 -3.07 -3.24 0.23", "O 138 (InGaZn) 3.21 4.67 4.63 4.27 4.83 0.43", "Zn 48 (4 O) 3.21 -27.1 -29.2 -29.5 -30.9 0.65", "O 129 (In2GaZn) 3.23 2.85 2.60 2.28 2.80 0.71", "O 124 (In2GaZn) 3.39 2.28 2.45 2.32 2.62 0.75", "Zn 68 (4 O) 3.47 25.1 26.6 27.1 27.2 0.48", "In 13 (6 O) 3.48 -379 -358 -357 -379 0.48", "In 17 (5 O) 3.65 262 241 239 254 0.33", "O 72 (GaZn3) 3.70 2.36 2.21 2.16 2.25 0.77", "Ga 41 (4 O) 3.92 -16.0 -14.1 -14.1 -14.7 0.29", "Ga 36 (4 O) 3.99 17.1 17.1 17.2 17.9 0.98"]}, "run_times": ["r²SCAN ground state, with core levels and field gradients, in VASP, 2 runs (167 to 168 atoms): 559 to 644 s each on 16 vCPUs (AMD EPYC).", "LAK ground state, with core levels and field gradients, in VASP (167 atoms): 1,220 s on 16 vCPUs (Intel Xeon).", "HSE06 ground state, with core levels and field gradients, in VASP (167 atoms): 2,988 s on 16 vCPUs (Intel Xeon)."]}